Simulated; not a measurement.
{"formula": "ReP4", "space_group": "Pbca", "property": "relaxed structure and formation energy", "method": {"name": "r²SCAN", "program": "our DFT code", "known_error": "On compounds other than oxides and halides in our tests, it missed measured formation enthalpies by 0.06 eV per atom and volumes by 1.6% on average. Its competing phases and elements may have used any of our builds. Put on one zero, their energies agreed within 0.13 meV per atom in nine of ten, but about one magnetic run in fifty ended in another state."}, "notes": ["A learned potential took the relaxation's first steps, and DFT finished it. No distortion of lower symmetry was looked for, except any that an order of spins or orbitals brings, so the crystal may be unstable against one.", "The values with spin–orbit coupling rest on a further run, with no atom moved. All the others leave it out. In our tests on six compounds, our DFT code and VASP differed by 0.01 eV per atom on average in the coupling's effect on the formation energy.", "The hull is built from a list of measured and predicted phases of these elements, in the same method. Most of those were relaxed by a learned potential and then loosely by DFT, which in a few left the potential's cell as it was.", "In our tests the cohesive energies of 22 transition metals missed by 0.4 eV per atom on average, and a compound carries its elements' errors in proportion.", "A label such as P1 counts that element's sites, in the structure's order.", "The formation energy is relative to hcp Re and black P (measured enthalpies usually start from red P or else from white P, which lies higher)."], "values": {"formation_energy_eV_per_atom": -0.399, "energy_above_hull_meV_per_atom": 0, "cohesive_energy_eV_per_atom": 4.62, "band_gap_eV": 0.92, "gap_is_direct": false, "least_direct_gap_eV": 0.98, "density_g_per_cm3": 6.54, "volume_Å3_per_atom": 15.75, "magnetic_order": "none", "formation_energy_with_spin_orbit_eV_per_atom": -0.379, "band_gap_with_spin_orbit_eV": 0.9, "least_direct_gap_with_spin_orbit_eV": 0.94, "dimensions_of_bonding": 3, "is_polar": false, "nearest_neighbours_Å": {"P–P": 2.18, "Re–P": 2.35}, "neighbours": {"Re": "6 P at 2.35 to 2.54 Å and 1 Re at 3.03 Å [ReP₆ octahedron, angles 84 to 100°]", "P1": "2 P at 2.22 and 2.26 Å and 2 Re at 2.43 and 2.54 Å", "P2": "3 P (1 at 2.18, 1 at 2.20 and 1 at 2.26 Å) and 1 Re at 2.40 Å", "P3": "3 P (1 at 2.18 and 2 at 2.20 Å) and 1 Re at 2.36 Å", "P4": "2 P at 2.20 and 2.22 Å and 2 Re at 2.35 and 2.37 Å"}, "lowest_mixture_of_other_formulas": [{"formula": "ReP3", "space_group": "Pnma", "share_of_atoms": 0.8, "formation_energy_eV_per_atom": -0.412, "structure_is_from": "the Materials Project"}, {"formula": "P", "share_of_atoms": 0.2}], "energy_above_that_mixture_meV_per_atom": -69}, "measured": ["Measured: density 6.6 g/cm³ (orthorhombic, 298 K, X-ray density)."], "structure": {"cell": {"a": 6.252, "b": 9.267, "c": 10.877}, "sites": [["Re", "8c", 0.1219, 0.1095, 0.0757], ["P", "8c", 0.0007, 0.2086, 0.4303], ["P", "8c", 0.0618, 0.2169, 0.7355], ["P", "8c", 0.1885, 0.5524, 0.7381], ["P", "8c", 0.2435, 0.5435, 0.4185]], "relaxed_in": "r²SCAN", "before_relaxation": {"source": "a calculated one from the Materials Project", "space_group": "Pbca", "cell": {"a": 6.247, "b": 9.258, "c": 10.869}, "sites": [["Re", "8c", 0.1222, 0.1095, 0.076], ["P", "8c", 0.0014, 0.2085, 0.4302], ["P", "8c", 0.0621, 0.2167, 0.736], ["P", "8c", 0.1884, 0.5527, 0.7386], ["P", "8c", 0.2437, 0.5435, 0.4185]]}}, "notes_on_the_results": {"notes": ["Through its 6 P, Re shares an edge with 1 Re, and corners with 2 Re (Re–P–Re 124°).", "Another structure of this formula, one built by analogy with a form of MnP₄, in space group P-1, lies 1 meV per atom above the crystal, which counts as a tie, and its volume is about 2% larger.", "The relaxed crystal is itself among the listed phases, one from the Materials Project, and the Materials Project or the COD lists a sample in its space group.", "No moments survive from a start with parallel spins.", "The band gap is indirect, from a point near k = (0.17, 0, 0) to a point near k = (0, 0, 0.47). The least direct gap lies at Γ. Here k is in the reciprocal axes of the conventional cell.", "At its size, the gap in r²SCAN is typically 20 to 40% too narrow, by our tests, and can be under half the real one."]}, "run_times": {"relaxation_and_ground_state": ["The learned potential PET-MAD, first guess at the structure, which DFT may not use (40 atoms): 18 s on 4 vCPUs (Intel Xeon).", "Our DFT code, r²SCAN single point, 3 runs (40 atoms): from 14 s (64 k-points) to 19 s (16 k-points, spin-polarised) on 16 vCPUs (AMD EPYC), summing to 49 s.", "Our DFT code, r²SCAN single point (40 atoms, 24 k-points): 23 s on 4 vCPUs (AMD EPYC).", "Our DFT code, r²SCAN relaxation (40 atoms, 36 k-points, 6 steps): 20 s on 16 vCPUs (AMD EPYC).", "Our DFT code, r²SCAN single point with band energies, 3 runs (40 atoms, 54 k-points): from 14 s (bands at 8 k-points) to 32 s (bands at 70 k-points) on 16 vCPUs (AMD EPYC), summing to 63 s.", "Our DFT code, r²SCAN+SOC single point with band energies (40 atoms, 24 k-points, bands at 16 k-points): 44 s on 16 vCPUs (AMD EPYC).", "Together these used 50 vCPU-minutes."]}}